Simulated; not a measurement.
{"formula": "Y3Mg2TiS8", "space_group": "R-3m", "property": "band gap", "method": {"name": "HSE06, without phonons or spin–orbit coupling", "program": "dft", "known_error": "In our tests on 44 magnetic insulators of 3d metals, HSE06 missed the measured gap, mostly an edge of absorption, by 0.7 eV on average, and was usually too wide."}, "notes": ["The least direct gap is taken within one spin.", "HSE06's band edges were sought on its k-mesh, at points where the ground state's bands lie at or near their edges, and where its own levels pointed to a narrower gap. So a place that symmetry doesn't fix is usually taken from those bands, and is only rough.", "HSE06 can hold up moments and open a false gap in a compound that is really a metal, as many with one d electron or a mixed valence are.", "Coordinates of k are in the reciprocal axes of the conventional cell.", "The remaining notes are on the crystal's structure and ground state.", "r²SCAN can choose the wrong magnetic order, or give one to a crystal that really has none."], "caution": "The crystal's structure or ground state is in some doubt; see the notes after the results.", "structure": {"cell": {"a": 7.798, "c": 18.72}, "sites": [["Y", "9d", 0.5, 0, 0.5], ["Mg", "6c", 0, 0, 0.3752], ["Ti", "3a", 0, 0, 0], ["S", "6c", 0, 0, 0.2456], ["S", "18h", 0.1555, 0.8445, 0.0785]], "relaxed_in": "r²SCAN", "starting_structure": "a calculated one from the Materials Project"}, "values": {"band_gap_eV": 2.03, "gap_type": "indirect", "valence_top_at": "near k = (0.25, 0.45, 0.43)", "conduction_bottom_at": "Γ", "least_direct_gap_eV": 2.36, "least_direct_gap_at": "Γ", "sizes_of_the_largest_moments_within_atomic_spheres_μB": {"Ti": 0.83}}, "ground_state": {"method": "r²SCAN", "program": "dft", "energy_above_hull_meV_per_atom": 47, "band_gap_eV": 0.45, "magnetic_order": "ferromagnetic", "kind_of_order_is_decided_in_this_method": false}, "notes_on_the_results": {"notes": ["Both edges belong to the majority spin.", "The remaining notes are on the crystal's structure and ground state.", "The magnetic order is undecided, since the lowest states are too close to rank with confidence.", "The gap depends on the order: in r²SCAN and on the same k-points, another state, with opposed spins and no net moment, has a gap that is 0.11 eV wider."]}, "run_times": {"this_property": ["HSE06 single point with band energies (14 atoms, 3×3×3 k-mesh, bands at 5 k-points, spin-polarised): 40 s on 16 vCPUs (AMD EPYC)."]}}